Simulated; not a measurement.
{"formula": "Li3LaTe3", "space_group": "R-3", "property": "phonon spectrum", "method": {"name": "harmonic phonons by finite displacements in r²SCAN+rVV10", "program": "The DFT code for the forces and phonopy 4.13 for the interpolation, with our own scripts for the force constants and sums", "known_error": "In our tests of r²SCAN on insulators without moments, the highest optical frequency at Γ, without any longitudinal shift, was typically 1.3% from the measured one (91 crystals) and the entropy at 298 K 1.2% (62), with nine in ten within about 6 and 4%, but one soft polar mode was 30% too low."}, "notes": ["The force constants are from frozen waves at 4 distinct wavevectors, on a superlattice that is at least 15 Å across.", "The LO–TO splitting is from Born charges and ε∞ found by perturbation theory with r²SCAN.", "The optical frequencies at Γ are without the shift of the longitudinal modes.", "The sums over the modes are given whether or not the crystal survives to each temperature, and leave out anharmonicity and thermal expansion.", "An instability between the calculated wavevectors could be missed, as could a weak one to a uniform strain.", "The Debye temperature is that of a Debye spectrum with the same mean frequency, and can lie far from the usual one, which rests on the sound waves.", "The dispersion's lines are in the reciprocal axes of the conventional cell, and run from Γ up to the wave that doubles the primitive cell. A point with * is interpolated, which is least sure for the lowest branches, and can make a real mode imaginary. At ζ = 0 the longitudinal modes have their shift for that direction.", "Wavevectors q are in the reciprocal axes of the conventional cell.", "The values leave out spin–orbit coupling.", "The remaining notes are on the crystal's structure and ground state.", "The gap in r²SCAN+rVV10 is typically 20 to 30% too narrow, by our tests.", "With spin–orbit coupling a gap in r²SCAN+rVV10 is usually too narrow, so it needn't be nearer the real one than the gap without."], "values": {"has_imaginary_modes": false, "highest_frequency_cm-1": 345, "optical_frequencies_at_gamma_cm-1": [52, 52, 58, 64, 69, 69, 72, 79, 79, 93, 93, 102, 102, 115, 117, 118, 118, 120, 134, 134, 136, 242, 242, 253, 255, 257, 257, 277, 277, 282, 291, 291, 294, 308, 308, 309, 309, 332, 332], "highest_longitudinal_frequency_at_gamma_cm-1": 343, "frequencies_at_zone_boundary_cm-1": {"q = (1/2, 0, 1/2)": [35, 39, 44, 49, 50, 58, 62, 62, 66, 68, 75, 81, 93, 97, 97, 102, 111, 113, 120, 121, 126, 129, 135, 141, 245, 245, 250, 252, 260, 264, 277, 280, 280, 292, 294, 297, 298, 302, 320, 329, 330, 344], "q = (0, 0, 3/2)": [36, 36, 50, 50, 53, 61, 64, 64, 69, 70, 75, 75, 95, 95, 98, 109, 109, 114, 117, 117, 118, 132, 132, 164, 243, 243, 255, 256, 256, 256, 278, 278, 285, 290, 290, 298, 309, 310, 310, 326, 326, 341], "q = (0, 1/2, 1)": [36, 43, 49, 52, 58, 60, 62, 62, 65, 65, 72, 77, 90, 95, 99, 105, 111, 113, 119, 121, 128, 129, 138, 139, 245, 246, 252, 253, 260, 260, 276, 280, 281, 290, 294, 297, 301, 304, 318, 318, 333, 345]}, "dispersion_cm-1": {"(ζ, 0, 0)": {"ζ = 0": [0, 0, 0, 52, 52, 58, 64, 69, 71, 72, 79, 79, 93, 93, 102, 104, 115, 117, 118, 120, 134, 134, 136, 136, 242, 242, 253, 255, 257, 266, 277, 282, 291, 291, 291, 294, 308, 308, 309, 327, 332, 332], "ζ = 3/4*": [35, 37, 50, 53, 54, 55, 58, 64, 67, 72, 75, 79, 91, 96, 99, 106, 109, 114, 117, 120, 122, 134, 134, 149, 244, 244, 252, 254, 260, 260, 277, 279, 285, 289, 290, 298, 304, 307, 316, 324, 331, 341], "ζ = 3/2": [36, 43, 49, 52, 58, 60, 62, 62, 65, 65, 72, 77, 90, 95, 99, 105, 111, 113, 119, 121, 128, 129, 138, 139, 245, 246, 252, 253, 260, 260, 276, 280, 281, 290, 294, 297, 301, 304, 318, 318, 333, 345]}, "(ζ, ζ, 0)": {"ζ = 0": [0, 0, 0, 52, 52, 58, 64, 69, 71, 72, 79, 79, 93, 93, 102, 104, 115, 117, 118, 120, 134, 134, 136, 136, 242, 242, 253, 255, 257, 266, 277, 282, 291, 291, 291, 294, 308, 308, 309, 327, 332, 332], "ζ = 1/3*": [41, 44, 46, 48, 53, 55, 60, 63, 67, 70, 71, 77, 89, 98, 98, 109, 111, 112, 117, 122, 124, 129, 135, 142, 243, 248, 249, 256, 259, 261, 277, 279, 280, 289, 294, 296, 302, 307, 308, 329, 336, 342], "ζ = 1/2": [36, 43, 49, 52, 58, 60, 62, 62, 65, 65, 72, 77, 90, 95, 99, 105, 111, 113, 119, 121, 128, 129, 138, 139, 245, 246, 252, 253, 260, 260, 276, 280, 281, 290, 294, 297, 301, 304, 318, 318, 333, 345]}, "(0, 0, ζ)": {"ζ = 0": [0, 0, 0, 52, 52, 58, 65, 69, 69, 72, 79, 79, 93, 93, 102, 102, 115, 117, 118, 118, 120, 134, 134, 162, 242, 242, 255, 257, 257, 257, 277, 277, 282, 291, 291, 298, 308, 309, 309, 332, 332, 343], "ζ = 3/4*": [23, 23, 39, 53, 53, 55, 66, 66, 67, 71, 78, 78, 92, 92, 107, 107, 110, 115, 117, 117, 118, 133, 133, 163, 243, 243, 255, 256, 256, 257, 278, 278, 283, 290, 290, 298, 308, 309, 309, 329, 329, 342], "ζ = 3/2": [36, 36, 50, 50, 53, 61, 64, 64, 69, 70, 75, 75, 95, 95, 98, 109, 109, 114, 117, 117, 118, 132, 132, 164, 243, 243, 255, 256, 256, 256, 278, 278, 285, 290, 290, 298, 309, 310, 310, 326, 326, 341]}}, "density_of_states": {"bin_width_cm-1": 20, "percent_of_modes": [0, 3, 12, 13, 6, 11, 9, 2, 0, 0, 0, 0, 12, 7, 10, 7, 5, 2]}, "mean_frequency_cm-1": 172, "mean_frequency_by_element_cm-1": {"Li": 280, "La": 102, "Te": 88}, "debye_temperature_of_the_mean_frequency_K": 330, "widest_gap_cm-1": 78, "branch_groups": [{"branches": 12, "range_cm-1": [0, 81], "kinetic_energy_percent": {"Te": 77, "La": 21}}, {"branches": 12, "range_cm-1": [89, 164], "kinetic_energy_percent": {"Te": 70, "La": 28}}, {"branches": 6, "range_cm-1": [242, 266], "kinetic_energy_percent": {"Li": 96}}, {"branches": 12, "range_cm-1": [276, 345], "kinetic_energy_percent": {"Li": 98}}], "zero_point_energy_meV_per_atom": 32.0, "vibrational_free_energy_meV_per_atom": {"50 K": 31, "100 K": 26, "200 K": 4, "298 K": -29, "600 K": -170, "1000 K": -418}, "vibrational_entropy_J_per_K_mol_atoms": {"50 K": 5.8, "100 K": 14.2, "200 K": 27.2, "298 K": 36.1, "600 K": 52.8, "1000 K": 65.4}, "isochoric_heat_capacity_J_per_K_mol_atoms": {"50 K": 9.0, "100 K": 15.5, "200 K": 21.3, "298 K": 23.1, "600 K": 24.5, "1000 K": 24.8}, "isochoric_specific_heat_at_298_K_J_per_g_K": 0.299, "mean_on_site_force_constant_N_per_m": {"Li": 33, "La": 100, "Te": 72}, "rms_displacement_along_one_axis_at_298_K_Å": {"Li": 0.154, "La": 0.105, "Te": 0.119}, "rms_displacement_along_one_axis_at_0_K_Å": {"Li": 0.097, "La": 0.039, "Te": 0.043}, "rms_displacement_by_axis_at_298_K_Å": {"Li": {"c": 0.149, "perpendicular to c": 0.156}, "La": {"c": 0.103, "perpendicular to c": 0.106}, "Te": {"c": 0.117, "perpendicular to c": 0.12}}}, "structure": {"cell": {"a": 7.988, "c": 22.353}, "sites": [["Li", "18f", 0.0053, 0.319, 0.1231], ["La", "6c", 0, 0, 0.334], ["Te", "18f", 0.0027, 0.3498, 0.9156]], "relaxed_in": "r²SCAN+rVV10", "starting_structure": "a calculated one from the Alexandria database"}, "ground_state": {"method": "r²SCAN+rVV10", "program": "dft", "energy_above_hull_meV_per_atom": 34, "magnetic_order": "none"}, "notes_on_the_results": {"notes": ["The zone's boundary is listed only where a wave doubles the cell. The softest mode there has 69% of its kinetic energy on Te and 27% on La, and moves the atoms mostly perpendicular to c."]}, "run_times": {"this_property": ["r²SCAN+rVV10 single point (14 atoms, 4×4×4 k-mesh): 40 s on 4 vCPUs (Intel Xeon).", "r²SCAN+rVV10 single point, 63 runs: from 6 s (14 atoms, 4×4×4 k-mesh) to 90 s (28 atoms, 32 k-points) on 16 vCPUs, summing to 31 min.", "r²SCAN DFPT permittivity and Born charges with their ground state (14 atoms, 50 k-points, further k-points of its own for the field's response): 17 s on 16 vCPUs (AMD EPYC).", "phonopy, phonon spectrum and thermal properties from given force constants (14 atoms): 3 s on 4 vCPUs (AMD EPYC).", "phonopy, phonon density of states from given force constants (14 atoms): 2 s on 4 vCPUs (AMD EPYC).", "phonopy, phonon dispersion from given force constants (14 atoms): 2 s on 4 vCPUs (AMD EPYC).", "Together these used 8.3 vCPU-hours."]}}